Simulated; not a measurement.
{"formula": "PbVTeO6", "space_group": "P-31c", "property": "altermagnetism and spin splitting", "method": {"name": "r²SCAN", "program": "dft", "known_error": "Its classing of a given order agreed with a second analysis for all 137 antiferromagnets in our tests, so it is as sure as the calculated order and structure."}, "notes": ["These values belong to the calculated collinear order, which may well not be the real one, and another order would have others.", "The values leave out spin–orbit coupling.", "The remaining notes are on the crystal's structure and ground state.", "r²SCAN can choose the wrong magnetic order, or give one to a crystal that really has none."], "caution": "The crystal's structure or ground state is in some doubt; see the notes after the results.", "structure": {"cell": {"a": 5.185, "c": 10.691}, "sites": [["Pb", "2b", 0, 0, 0], ["V", "2c", "1/3", "2/3", 0.25], ["Te", "2d", "2/3", "1/3", 0.25], ["O", "12i", -0.0002, 0.3899, 0.6486]], "relaxed_in": "r²SCAN", "starting_structure": "a calculated one from the Alexandria database"}, "values": {"is_altermagnet": false, "largest_spin_moment_within_a_sphere_μB": 0.78}, "ground_state": {"method": "r²SCAN", "program": "dft", "energy_above_hull_meV_per_atom": 27, "magnetic_order": "antiferromagnetic"}, "notes_on_the_results": {"notes": ["In the calculated order, spins are opposed in 2/3 of the V–V pairs at 5.18 Å and in 1/3 at 6.13 Å. The real crystal's pattern can be another.", "It isn't an altermagnet, since a translation takes one spin's atoms to the other's, which makes the two spins' bands the same at every k-point. None of the orders that were searched is one.", "The remaining notes are on the crystal's structure and ground state.", "The ground state's band edges weren't searched for again with spin–orbit coupling, so its gap with that may be too wide.", "Without a U, the gap in r²SCAN of a compound with moments on an open d shell can be several times too narrow."]}}